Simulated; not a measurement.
{"formula": "C11H8BrN3O3", "space_group": "P2_1", "property": "electric field gradients and quadrupole couplings", "method": {"name": "r²SCAN+rVV10", "program": "dft", "known_error": "In our tests on 74 crystals, 83 quadrupole couplings of various elements lay typically 10% from the measured ones, and within 25% four times in five, though small ones can be far off."}, "notes": ["The gradients are for atoms at rest. Vzz is the tensor's principal value of largest size. A coupling is the size of eQVzz/h, for the isotope's tabulated quadrupole moment Q (Stone, IAEA, INDC(NDS)-0833, 2021). A site's number counts its element's sites in the structure's order.", "Our tests had no ²H, and no ¹⁴N in a molecule. Where water or a CH₃, NH₃ or NH₄ group turns, a measured coupling is an average, and can be far smaller.", "The remaining notes are on the crystal's structure and ground state.", "In a crystal of molecules, the gap in r²SCAN+rVV10 was typically 35 to 45% narrower than by G₀W₀ in our tests."], "caution": "Some of these results are doubtful; see the notes after them.", "structure": {"cell": {"a": 9.348, "b": 5.039, "c": 12.644, "beta": 110.97}, "sites": [["C", "2a", 0.0422, 0.0037, 0.1791], ["C", "2a", 0.0461, 0.6774, 0.317], ["C", "2a", 0.0887, 0.2831, 0.6793], ["C", "2a", 0.0925, 0.6115, 0.8167], ["C", "2a", 0.114, 0.7883, 0.2454], ["C", "2a", 0.1594, 0.5, 0.7453], ["C", "2a", 0.2176, 0.0087, 0.0831], ["C", "2a", 0.2636, 0.6853, 0.2436], ["C", "2a", 0.2934, 0.7898, 0.1423], ["C", "2a", 0.3978, 0.7437, 0.357], ["C", "2a", 0.4152, 0.6847, 0.1162], ["H", "2a", 0.1, 0.5097, 0.3702], ["H", "2a", 0.1434, 0.7823, 0.8685], ["H", "2a", 0.1845, 0.2927, 0.9644], ["H", "2a", 0.2645, 0.5812, 0.7412], ["H", "2a", 0.2604, 0.4682, 0.242], ["H", "2a", 0.3405, 0.0917, 0.9793], ["H", "2a", 0.3681, 0.6746, 0.4278], ["H", "2a", 0.5032, 0.6552, 0.3557], ["O", "2a", 0.0999, 0.1243, 0.1043], ["O", "2a", 0.3428, 0.1582, 0.4124], ["O", "2a", 0.4922, 0.637, 0.6718], ["N", "2a", 0.2452, 0.1286, 0.9986], ["N", "2a", 0.4211, 0.0329, 0.3692], ["N", "2a", 0.4835, 0.0939, 0.9043], ["Br", "2a", 0.1752, 0.1354, 0.5782]], "relaxed_in": "r²SCAN+rVV10", "starting_structure": "a measured one from the Crystallography Open Database"}, "values": {"sites": {"C1": {"Vzz_1e21_V_per_m2": -3.66, "asymmetry": 0.8}, "C2": {"Vzz_1e21_V_per_m2": 2.48, "asymmetry": 0.15}, "C3": {"Vzz_1e21_V_per_m2": -3.24, "asymmetry": 0.57}, "C4": {"Vzz_1e21_V_per_m2": 2.42, "asymmetry": 0.29}, "C5": {"Vzz_1e21_V_per_m2": 1.79, "asymmetry": 0.44}, "C6": {"Vzz_1e21_V_per_m2": 2.91, "asymmetry": 0.25}, "C7": {"Vzz_1e21_V_per_m2": -3.07, "asymmetry": 0.21}, "C8": {"Vzz_1e21_V_per_m2": -1.24, "asymmetry": 0.86}, "C9": {"Vzz_1e21_V_per_m2": -2.51, "asymmetry": 0.54}, "C10": {"Vzz_1e21_V_per_m2": 3.84, "asymmetry": 0.49}, "C11": {"Vzz_1e21_V_per_m2": -3.6, "asymmetry": 0.07}, "H1": {"Vzz_1e21_V_per_m2": 2.79, "asymmetry": 0.07, "isotope": "2H", "quadrupole_coupling_size_MHz": 0.193, "highest_NQR_line_MHz": 0.148}, "H2": {"Vzz_1e21_V_per_m2": 2.8, "asymmetry": 0.06, "isotope": "2H", "quadrupole_coupling_size_MHz": 0.194, "highest_NQR_line_MHz": 0.148}, "H3": {"Vzz_1e21_V_per_m2": 3.69, "asymmetry": 0.17, "isotope": "2H", "quadrupole_coupling_size_MHz": 0.255, "highest_NQR_line_MHz": 0.202}, "H4": {"Vzz_1e21_V_per_m2": 2.82, "asymmetry": 0.06, "isotope": "2H", "quadrupole_coupling_size_MHz": 0.195, "highest_NQR_line_MHz": 0.149}, "H5": {"Vzz_1e21_V_per_m2": 2.67, "asymmetry": 0.01, "isotope": "2H", "quadrupole_coupling_size_MHz": 0.185, "highest_NQR_line_MHz": 0.139}, "H6": {"Vzz_1e21_V_per_m2": 3.0, "asymmetry": 0.19, "isotope": "2H", "quadrupole_coupling_size_MHz": 0.207, "highest_NQR_line_MHz": 0.165}, "H7": {"Vzz_1e21_V_per_m2": 2.75, "asymmetry": 0.04, "isotope": "2H", "quadrupole_coupling_size_MHz": 0.19, "highest_NQR_line_MHz": 0.144}, "H8": {"Vzz_1e21_V_per_m2": 2.65, "asymmetry": 0.05, "isotope": "2H", "quadrupole_coupling_size_MHz": 0.183, "highest_NQR_line_MHz": 0.14}, "O1": {"Vzz_1e21_V_per_m2": 16.5, "asymmetry": 0.54, "isotope": "17O", "quadrupole_coupling_size_MHz": 10.2, "highest_NQR_line_MHz": 2.91}, "O2": {"Vzz_1e21_V_per_m2": -22.1, "asymmetry": 0.65, "isotope": "17O", "quadrupole_coupling_size_MHz": 13.7, "highest_NQR_line_MHz": 3.83}, "O3": {"Vzz_1e21_V_per_m2": -22.9, "asymmetry": 0.54, "isotope": "17O", "quadrupole_coupling_size_MHz": 14.2, "highest_NQR_line_MHz": 4.05}, "N1": {"Vzz_1e21_V_per_m2": -7.75, "asymmetry": 0.41, "isotope": "14N", "quadrupole_coupling_size_MHz": 3.83, "highest_NQR_line_MHz": 3.27}, "N2": {"Vzz_1e21_V_per_m2": -3.03, "asymmetry": 0.17, "isotope": "14N", "quadrupole_coupling_size_MHz": 1.5, "highest_NQR_line_MHz": 1.18}, "N3": {"Vzz_1e21_V_per_m2": -6.79, "asymmetry": 0.64, "isotope": "14N", "quadrupole_coupling_size_MHz": 3.36, "highest_NQR_line_MHz": 3.06}, "Br": {"Vzz_1e21_V_per_m2": 75.6, "asymmetry": 0.11, "Vzz_axis": "towards a neighbouring C", "isotope": "79Br", "quadrupole_coupling_size_MHz": 564, "highest_NQR_line_MHz": 283}}}, "ground_state": {"method": "r²SCAN+rVV10", "program": "dft", "energy_above_hull_meV_per_atom": 414, "magnetic_order": "none"}, "notes_on_the_results": {"notes": ["Among the atoms of Br, Vzz lies along 2 different directions.", "By Löwdin's projections, Br's p orbital along the axis of Vzz holds 1.18 electrons, and the two across it 1.94 each on average. These counts move charge from anions to cations, so they compare only between sites with like neighbours, and to about 0.03 electron. In our tests such counts followed large changes of a gradient, but not always those of about 10%.", "Where the asymmetry is near 1, Vzz's sign and axis say little."]}, "run_times": {"this_property": ["r²SCAN+rVV10 single point with electric field gradients (52 atoms, 80 k-points): 52 s on 16 vCPUs (Intel Xeon).", "r²SCAN+rVV10 single point (52 atoms, 80 k-points): 33 s on 16 vCPUs (AMD EPYC).", "Together these used 23 vCPU-minutes."]}}